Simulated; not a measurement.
{"formula": "Na5Pr4Si4O16F", "space_group": "I-4", "property": "point defect", "of": {"defect": "Cl on O's site", "site": ["O", "8g", 0.1052, 0.3825, 0.0333]}, "method": {"name": "HSE06 supercell at one k-point, with the atoms held where r²SCAN left them after a search in PBEsol, and corrected for its size", "program": "VASP 6.6.1, with our DFT code for the band gap and the permittivities, and pydefect 0.10.1 for the correction"}, "notes": ["Only the nearest neighbours are listed, so longer bonds may be left out.", "The remaining notes are on the crystal's structure and ground state.", "Pr is calculated as trivalent, with its 4f electrons held in the core, so their moment and levels are left out. Its PAW file is pslibrary's, regenerated with an added f projector that was set by agreement with VASP.", "Pr's filled 4f level can really lie above the anions' bands, and narrow the gap greatly.", "The gap in r²SCAN is usually too narrow, unless a real 4f level lies inside it."], "caution": "Some of these results are doubtful; see the notes after them.", "values": {"host_band_gap_eV": 6.24, "stable_charges": [1, -1], "transition_levels": [{"charges": "+1/-1", "above_valence_band_eV": 5.1, "below_conduction_band_eV": 1.14}]}, "structure": {"cell": {"a": 12.019, "c": 5.495}, "sites": [["Na", "2a", 0, 0, 0], ["Na", "8g", 0.0885, 0.3947, 0.4839], ["Pr", "8g", 0.1177, 0.8155, 0.48], ["Si", "8g", 0.1008, 0.2478, 0.991], ["O", "8g", 0.0371, 0.2183, 0.7378], ["O", "8g", 0.0452, 0.1832, 0.22], ["O", "8g", 0.1052, 0.3825, 0.0333], ["O", "8g", 0.2018, 0.7715, 0.0493], ["F", "2b", 0, 0, 0.5]], "relaxed_in": "r²SCAN", "starting_structure": "a calculated one from the Materials Project"}, "ground_state": {"method": "r²SCAN", "program": "our DFT code", "energy_above_hull_meV_per_atom": 0, "magnetic_order_without_4f_moments": "none"}, "notes_on_the_results": {"notes": ["Charges from +1 to −1 were calculated, in a supercell of 90 atoms whose images lie 11.8 Å apart. There, at one mean-value k-point, away from Γ, VASP relaxed twelve defect structures with PBEsol, and then, with r²SCAN, the best at each charge that the defect held. A relaxation stops, often at its first step in the second functional, once it is predicted to gain under 4 meV more in the first or 8 meV in the second, and that gain is counted. One that runs out of steps may have up to 50 meV left. The size correction (after Kumagai and Oba) uses a static permittivity of 10.5 to 16.8 by axis. Of three sites it is on the one that is lowest at a charge of +1, by 0.33 and 0.83 eV in PBEsol. Its other charges were started only there, and on another site its levels may differ. Of the four sites that O has, only three were calculated.", "VASP then ran HSE06 on three of the defect's structures and on the perfect cell, with the atoms held. Those are the states that were stable in r²SCAN or might become so, and the hybrid hasn't tested any other charge. The valence-band top is the perfect cell's highest level, moved by r²SCAN's step from its k-point to the true top, and the gap of 6.2 eV is HSE06's by our DFT code. The 4f electrons of Pr are held in the core, so any band edge, level or trapping that they would bring is left out.", "As the Fermi level rises through the gap, the defect's charge goes from +1 to −1. (+1/−1) lies 5.10 eV above the valence-band top and 1.14 eV below the conduction-band bottom. It takes more than one electron at once (negative U), and there the charge 0 lies 0.24 eV higher.", "Counting from the valence-band top, the study from r²SCAN's energies, in the same gap, has (+1/−1) at 5.01 eV.", "At a charge of +1, it has 1 Si at 2.20 Å, 4 Na at 2.60 to 3.17 Å and 1 Pr at 2.93 Å, where O had 1 Si at 1.64 Å, 4 Na at 2.48 to 3.03 Å and 1 Pr at 2.53 Å, and lies 0.4 Å off the site. At a charge of −1, it has 4 Na at 2.40 to 2.82 Å and 1 Pr at 2.79 Å, where O had 1 Si at 1.64 Å, 3 Na at 2.48 to 2.56 Å and 1 Pr at 2.53 Å (of which 1 Si is now 3.23 Å away), and lies 0.8 Å off the site, and one Si atom has moved 0.9 Å away from the defect's site.", "HSE06 often makes so wide a gap too narrow, by a few tenths of an eV or, in the widest, by over 2 eV, so levels may lie further from one edge or both than is given, and one just inside the true gap may be missed."], "on_the_method": {"known_error": "Twenty donors' levels were 0.13 eV from measured ones on average, but the eight deeper than 0.1 eV were 0.3 off and the worst 1.2."}}, "run_times": {"this_property": ["Our DFT code, r²SCAN single point (30 atoms, 24 k-points): 25 s on 4 vCPUs (Intel Xeon).", "Our DFT code, HSE06 single point with band energies (30 atoms, 24 k-points, bands at 1 k-point): 79 s on 16 vCPUs (AMD EPYC).", "Our DFT code, r²SCAN single point with band energies (30 atoms, 81 k-points, bands at 4 k-points): 14 s on 16 vCPUs (Intel Xeon).", "Our DFT code, r²SCAN DFPT Γ-point phonons, permittivity and Born charges with their ground state (30 atoms, 24 k-points): 25 min on 16 vCPUs (Intel Xeon).", "pydefect, finite-size charge corrections, 13 runs: 1 to 4 s each on 4 vCPUs (AMD EPYC), summing to 30 s.", "Its runs, timed or not, include those on the perfect crystal, and the semilocal search for the defect's structures."]}}